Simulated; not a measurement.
{"formula": "FeTaO4", "space_group": "P2/c", "property": "altermagnetism and spin splitting", "method": {"name": "r²SCAN+U (U = 2.5 eV on Fe)", "program": "dft", "known_error": "Its classing of a given order agreed with a second analysis for all 137 antiferromagnets in our tests, so it is as sure as the calculated order and structure."}, "notes": ["The values leave out spin–orbit coupling.", "The remaining notes are on the crystal's structure and ground state.", "In our tests on oxides, the gap in r²SCAN with a U missed measured ones by 0.5 eV on average, and was about as often too wide as too narrow.", "r²SCAN+U can choose the wrong magnetic order, or give one to a crystal that really has none."], "values": {"is_altermagnet": false, "largest_spin_moment_within_a_sphere_μB": 4.02}, "measured": ["Measured on FeTaO4 (P42/mnm): ordered moment 2.96 μB (for Fe, 77 K)."], "structure": {"cell": {"a": 4.654, "b": 5.629, "c": 5.013, "beta": 90.14}, "sites": [["Fe", "2e", 0, 0.165, 0.25], ["Ta", "2f", 0.5, 0.6782, 0.25], ["O", "4g", 0.2316, 0.1159, 0.9153], ["O", "4g", 0.2755, 0.3873, 0.4228]], "relaxed_in": "r²SCAN+U (U = 2.5 eV on Fe)", "starting_structure": "a calculated one from the Alexandria database"}, "ground_state": {"method": "r²SCAN+U", "program": "dft", "energy_above_hull_meV_per_atom": 0, "magnetic_order": "antiferromagnetic"}, "notes_on_the_results": {"notes": ["In the calculated order, spins are parallel out to 4.53 Å, and opposed in all of the Fe–Fe pairs at 4.65 Å and in none at 5.01 Å. The real crystal's pattern can be another.", "It isn't an altermagnet, since a translation takes one spin's atoms to the other's, which makes the two spins' bands the same at every k-point. None of the orders that were searched is one."]}}